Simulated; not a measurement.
{"formula": "PtBi2Se", "space_group": "R-3m", "property": "plasma frequency and Fermi velocity", "method": {"name": "r²SCAN+rVV10", "program": "The DFT code and BoltzTraP2 26.3.1", "known_error": "In our tests on 28 metals, its plasma frequencies missed the measured ones by 13% in the median and were mostly too high, most of all in the magnets Fe and FeSn, at 1.7 and 2.6 times the measured."}, "notes": ["BoltzTraP2 interpolated the bands from 264 irreducible k-points. The sums over the Fermi surface are at 300 K, without spin–orbit coupling. The plasma frequency is Drude's, unscreened. All electrons are taken to have one mean free path λ, which isn't calculated. Correlations that make electrons heavier are left out."], "values": {"plasma_frequency_eV": 7.26, "rms_fermi_velocity_1e5_m_per_s": 11.0, "resistivity_times_mean_free_path_1e-16_ohm_m2": 10.7, "lowest_plasma_frequency_eV": 7.24, "highest_plasma_frequency_eV": 7.27, "resistivity_times_mean_free_path_along_best_axis_1e-16_ohm_m2": 10.4, "resistivity_times_mean_free_path_along_worst_axis_1e-16_ohm_m2": 10.9}, "structure": {"cell": {"a": 3.962, "c": 21.986}, "sites": [["Pt", "3a", 0, 0, 0], ["Bi", "6c", 0, 0, 0.2592], ["Se", "3b", 0, 0, 0.5]], "relaxed_in": "r²SCAN+rVV10", "starting_structure": "a calculated one from the Alexandria database"}, "ground_state": {"method": "r²SCAN+rVV10", "program": "dft", "energy_above_hull_meV_per_atom": 98, "magnetic_order": "none"}, "notes_on_the_results": {"notes": ["The plasma frequency is 7.27 eV in the ab plane and 7.24 along c, with a root mean square of 7.26. On their own k-mesh, these sums have 0.42 states per eV and atom at the Fermi level.", "The resistivity times λ is 10.9 × 10⁻¹⁶ Ω m² in the ab plane and 10.4 along c, with a harmonic mean of 10.7."]}, "run_times": {"this_property": ["r²SCAN+rVV10 single point with band energies, 3 runs (4 atoms, 500 k-points): from 11 s (bands at 98 k-points) to 15 s (bands at 320 k-points) on 4 vCPUs (AMD EPYC), summing to 37 s.", "BoltzTraP2, band interpolation and Boltzmann transport, 2 runs (4 atoms, 4 bands): 8 s (98 irreducible k-points) and 9 s (264 irreducible k-points) on 4 vCPUs (AMD EPYC).", "Together these used 3.6 vCPU-minutes."]}}